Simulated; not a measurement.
{"formula": "Cs2UO2Br4", "space_group": "P2_1/c", "property": "refractive index and optical absorption", "method": {"name": "r²SCAN with spin–orbit coupling, by independent particles, with the shift that would give HSE06's gap without the coupling, and without excitons, local fields or phonons", "program": "dft", "known_error": "In our tests it missed 15 measured gaps of compounds of Tl, Pb or Bi by 0.4 eV on average, mostly too low, and eight refractive indices were 4% too high."}, "notes": ["Each transition is smeared by 0.1 eV, which limits how well an onset is placed.", "The onsets share the error of HSE06's gap.", "The remaining notes are on the crystal's structure and ground state.", "Where empty 5f levels set the gap, that in r²SCAN+rVV10 can be far narrower than a hybrid functional's, and we haven't tested it against measurement.", "With spin–orbit coupling a gap in r²SCAN+rVV10 is usually too narrow, so it needn't be nearer the real one than the gap without."], "caution": "Some of these results are doubtful; see the notes after them.", "values": {"refractive_index_at_long_wavelengths": 1.78, "electronic_permittivity": 3.16, "refractive_index_at_589_nm": 1.83, "refractive_index_at_589_nm_by_polarisation": {"at 17° from a": 1.79, "along b": 1.85, "at 31° from c": 1.85}, "birefringence_at_long_wavelengths": 0.042, "birefringence_at_589_nm": 0.065, "abbe_number": 17, "onset_of_direct_absorption_at_1_per_μm_eV": 3.25, "onset_above_band_gap_eV": 0.0, "onset_of_direct_absorption_at_10_per_μm_eV": 3.67, "direct_absorption_at_589_nm_per_μm": 0, "efficiency_of_an_ideal_solar_cell_0.5_μm_thick_by_direct_absorption_percent": 2.5}, "structure": {"cell": {"a": 6.372, "b": 9.68, "c": 9.862, "beta": 104.24}, "sites": [["Cs", "4e", 0.3258, 0.1186, 0.6628], ["U", "2a", 0, 0, 0], ["O", "4e", 0.2134, 0.1002, 0.963], ["Br", "4e", 0.1571, 0.0602, 0.2869], ["Br", "4e", 0.2576, 0.7404, 0.5279]], "relaxed_in": "r²SCAN+rVV10", "starting_structure": "a measured one from the Crystallography Open Database"}, "ground_state": {"method": "r²SCAN+rVV10", "program": "dft", "energy_above_hull_meV_per_atom": 0, "magnetic_order": "none"}, "notes_on_the_results": {"notes": ["Every transition is moved up by 1.30 eV, which without the coupling would make the least direct gap 3.45 eV, as in HSE06. The coupling narrows r²SCAN's least direct gap by 0.20 eV, to 1.96 eV, which the shift makes 3.25 eV. It narrows r²SCAN's band gap by 0.20 eV, and the same change turns the 3.45 eV in HSE06 into 3.25 eV.", "Up to 10 eV, the mean ε₂, smoothed, has peaks of 1.4 at 4.2 eV, 0.74 at 6.0 eV, 1.6 at 7.4 eV and 5.2 at 9.3 eV.", "Without the coupling, by the same functional and shift, absorption would reach 1 per μm at 3.53 eV, which is 0.08 eV above its band gap of 3.45 eV; the index at 589 nm would be 1.83; the Abbe number would be 18.7; a film's efficiency would be 1.2%.", "With an empty 5f shell, the real absorption can begin far under HSE06's gap. UO₃'s begins about 1 eV under it (Wei et al., Chem. Sci. 16, 6744, 2025), and uranyl salts absorb from 2.5 eV (Skrodzki et al., Sci. Rep. 8, 11629, 2018), though our HSE06 gives UO₂F₂ a gap of 5.0 eV. r²SCAN misplaces the f levels of uranium, so the transitions from or to them are unreliable.", "A uranyl group also absorbs light from about 2.5 eV (Skrodzki et al., 2018, Sci. Rep. 8, 11629), by an excitation within the group, which a band gap leaves out.", "HSE06's own gap with the coupling is 3.11 eV, where this spectrum takes 3.25."]}, "run_times": {"this_property": ["r²SCAN single point (18 atoms, 20 k-points): 13 s on 4 vCPUs (AMD EPYC).", "r²SCAN single point (18 atoms, 60 k-points): 12 s on 16 vCPUs (AMD EPYC).", "r²SCAN single point with band energies (18 atoms, 20 k-points, bands at 75 k-points): 27 s on 16 vCPUs (AMD EPYC).", "r²SCAN single point with band energies (18 atoms, 20 k-points, bands at 10 k-points): 28 s on 4 vCPUs (AMD EPYC).", "HSE06 single point with band energies (18 atoms, 20 k-points, bands at 6 k-points): 3.0 min on 32 vCPUs (AMD EPYC).", "r²SCAN+SOC single point with band energies (18 atoms, 20 k-points, with a search for the band edges over many further k-points): 18 min on 16 vCPUs (AMD EPYC).", "r²SCAN+SOC single point with independent-particle optics (18 atoms, 40 k-points, 320-point k-mesh for the optics, 252 empty bands): 37 min on 32 vCPUs (AMD EPYC).", "r²SCAN single point with independent-particle optics (18 atoms, 40 k-points, 320-point k-mesh for the optics, 126 empty bands): 2.9 min on 16 vCPUs (AMD EPYC).", "r²SCAN single point with independent-particle optics (18 atoms, 36 k-points, 126 empty bands): 13 min on 4 vCPUs (AMD EPYC).", "Together these used 28 vCPU-hours."]}}